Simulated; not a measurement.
{"formula": "ZnSb", "space_group": "Pbca", "property": "point defect", "of": {"defect": "Te on Sb's site"}, "method": {"name": "r²SCAN supercell at one k-point, searched from several starting structures in PBEsol, corrected for its size, and set against HSE06's band edges", "program": "VASP 6.6.1, with our DFT code for the band edges and the permittivity, and pydefect 0.10.1 for the correction", "known_error": "Twenty donors' levels were 0.15 eV from measured ones on average, but the seven deeper than 0.1 eV were 0.4 off and the worst 1.4; formation energies were 0.5 eV off for Schottky and Frenkel pairs, nearly all in halides, and a like calculation of neutral oxygen vacancies was 0.8 eV off."}, "notes": ["Charges from +1 to −1 were calculated, in a supercell of 48 atoms whose images lie 9.9 Å apart. There, at one mean-value k-point, away from Γ, VASP relaxed eleven defect structures with PBEsol, and then, with r²SCAN, the best at each charge that the defect held. A relaxation stops, often at its first step in the second functional, once it is predicted to gain under 4 meV more in the first or 8 meV in the second, and that gain is counted. One that runs out of steps may have up to 50 meV left. The size correction (after Kumagai and Oba) uses a static permittivity of 24 to 30 by axis.", "Only the nearest neighbours are listed, so longer bonds may be left out."], "caution": "Some of these results are doubtful; see the notes after them.", "values": {"host_band_gap_eV": 0.62, "stable_charges": [1, -1], "transition_levels": [{"charges": "+1/-1", "above_valence_band_eV": 0.31, "below_conduction_band_eV": 0.31}], "formation_energy_with_fermi_level_at_valence_band_top_eV": {"+1": 0.88, "-1": 1.51}, "formation_energy_with_fermi_level_in_mid_gap_eV": 1.19, "growth_for_these_energies": {"favours_the_defect": "most", "chemical_potentials_from_elements_at_0_K_eV": {"Te": -1.14, "Sb": -0.15}, "in_equilibrium_with": ["elemental Zn", "solid ZnSb₂ (structure by analogy)", "solid ZnTe from the Materials Project"]}}, "structure": {"cell": {"a": 6.218, "b": 7.732, "c": 8.136}, "sites": [["Zn", "8c", 0.0366, 0.1041, 0.1267], ["Sb", "8c", 0.1416, 0.5832, 0.8913]], "relaxed_in": "r²SCAN", "starting_structure": "a measured one from the Crystallography Open Database"}, "ground_state": {"method": "r²SCAN", "program": "our DFT code", "energy_above_hull_meV_per_atom": 1, "magnetic_order": "none"}, "notes_on_the_results": {"notes": ["Aligned by the mean electrostatic potential, HSE06's valence-band top lies 0.13 eV below r²SCAN's, and its conduction-band bottom 0.14 eV above r²SCAN's, whose gap is 0.35 eV with the supercell's settings. These values leave out spin–orbit coupling, which narrows the ground state's gap by 0.02 eV. Unless it is said below, a deep level stays put while those edges move, so its depth changes by that edge's shift.", "The level (+1/−1) takes more than one electron at once (negative U), and there the charge 0 lies 0.30 eV higher by a hydrogen-like estimate.", "At a charge of +1, it has 4 Zn at 2.75 to 3.03 Å and 1 Sb at 2.84 Å, where Sb had 4 Zn at 2.66 to 2.85 Å and 1 Sb at 2.81 Å. At a charge of −1, it has 5 Zn at 2.70 to 3.06 Å, where Sb had 4 Zn at 2.66 to 2.85 Å and 1 Sb at 2.81 Å (of which 1 Sb is now 3.52 Å away), and lies 0.3 Å off the site, and 2 Zn atoms have moved 0.6 to 0.7 Å towards the defect's site.", "Another form of this crystal is 2 meV per atom lower, so this one may be unstable to a distortion that this supercell can't hold.", "The remaining notes are on the crystal's structure and ground state.", "In r²SCAN, a gap as narrow as this crystal's is often half the real one, or less."]}, "run_times": {"this_property": ["Our DFT code, r²SCAN single point (16 atoms, 24 k-points): 13 s on 4 vCPUs (AMD EPYC).", "Our DFT code, HSE06 single point with band energies (16 atoms, 54 k-points, bands at 8 k-points): 8.9 min on 16 vCPUs (AMD EPYC).", "Our DFT code, r²SCAN single point with band energies (16 atoms, 54 k-points, bands at 4 k-points): 18 s on 4 vCPUs (AMD EPYC).", "Our DFT code, r²SCAN DFPT Γ-point phonons, permittivity and Born charges with their ground state (16 atoms, 96 k-points, 8×8×8 k-mesh for the density and further k-points of its own for the field's response): 6.2 min on 16 vCPUs (AMD EPYC).", "pydefect, finite-size charge corrections, 10 runs: 2 to 3 s each on 4 vCPUs (AMD EPYC), summing to 21 s.", "Its runs, timed or not, include those on the perfect crystal, and any on an element, but not those behind its hull of competing phases."]}}